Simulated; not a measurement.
{"formula": "Dy2Sn2O7", "space_group": "Fd-3m", "property": "Bader charges", "method": {"name": "r²SCAN, with Bader's analysis of the density", "program": "our DFT code", "known_error": "In our tests on ten compounds of lanthanides with 4f in the core, our DFT code's charge on the lanthanide was 0.03 to 0.08 e higher than VASP's, and no other element's differed by more."}, "notes": ["Sites are numbered by element in the order of the structure's list, and are given only where an element's atoms differ by 0.05 e or more.", "A Bader charge is not an oxidation state: in a salt it's usually smaller, and in an alloy it also counts how the atoms share the space.", "Our own script averages the atoms' charges, and gives any maximum of the density on a bond between two like atoms of a non-metal or metalloid to those atoms.", "The values leave out spin–orbit coupling.", "The remaining notes are on the crystal's structure and ground state.", "Dy is calculated as trivalent, with its 4f electrons held in the core, so their moment and levels are left out. Its PAW file is pslibrary's, regenerated with an added f projector that was set by agreement with VASP.", "The gap in r²SCAN is usually too narrow, but the 4f levels that are left out, above all Pr's and Tb's, can really lie inside a wide gap, and make the real one narrower still.", "The ground state's values with spin–orbit coupling are our DFT code's without it, plus the changes that VASP finds in r²SCAN, since our DFT code can't add it with our PAW files that hold 4f electrons in the core."], "structure": {"origin_choice": 2, "cell": {"a": 10.385}, "sites": [["Dy", "16c", 0, 0, 0], ["Sn", "16d", 0.5, 0.5, 0.5], ["O", "8a", 0.125, 0.125, 0.125], ["O", "48f", 0.4119, 0.125, 0.125]], "relaxed_in": "r²SCAN", "starting_structure": "a calculated one from the Materials Project"}, "values": {"mean_charges_e": {"Dy": 2.24, "Sn": 2.58, "O": -1.38}, "charges_of_unlike_sites_e": {"O1": -1.43, "O2": -1.37}, "mean_basin_volumes_Å3": {"Dy": 13.5, "Sn": 10.0, "O": 13.3}}, "ground_state": {"method": "r²SCAN", "program": "our DFT code", "energy_above_hull_meV_per_atom": 0, "magnetic_order_without_4f_moments": "none"}, "run_times": {"this_property": ["Our DFT code, r²SCAN single point with Bader charges (22 atoms, 5×5×5 k-mesh): 24 s on 4 vCPUs (AMD EPYC)."]}}